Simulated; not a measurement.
{"formula": "LiBi2MnO6", "space_group": "R3", "property": "magnetic ordering temperature, exchange couplings and magnons", "method": {"name": "r²SCAN+U (U = 1.7 eV on Mn) fit to collinear orders' energies, with a classical Monte Carlo", "program": "The DFT code and UppASD 6.0.2", "known_error": "On oxides and fluorides with a U it was mostly too low, and came within a quarter of the measured ordering temperature for 7 of 9 in our first test but only 1 of 11 in a second, where it gave 0.1 to 2 times the measured one, and it was far too high for a ferromagnetic iodide."}, "notes": ["These values belong to the calculated collinear order, which may well not be the real one, and another order would have others.", "The couplings are from the energies of collinear orders, with the relaxed crystal held. 12 runs were made, in cells of up to 40 atoms. The k-meshes have 40 to 90 points.", "The Curie–Weiss temperature is much rougher than an ordering temperature, and can have the wrong sign where couplings compete.", "A coupling's neighbours are the number of such pairs that an atom of its first site has, on average.", "With the same couplings, quantum spins S would have mean-field and Curie–Weiss temperatures (S + 1)/S times as large as these classical ones.", "With a U the couplings and magnons may still be too strong. Classical spins order too low, which can hide that in the temperature.", "The values leave out spin–orbit coupling.", "The remaining notes are on the crystal's structure and ground state.", "In our tests on oxides, the gap in r²SCAN with a U missed measured ones by 0.5 eV on average, and was about as often too wide as too narrow.", "r²SCAN+U can choose the wrong magnetic order, or give one to a crystal that really has none."], "caution": "Some of these results are doubtful; see the notes after them.", "values": {"neel_temperature_K": 266, "mean_field_temperature_K": 516, "curie_weiss_temperature_K": 510, "model_keeps_the_order": true, "magnon_bandwidth_meV": 200, "mean_spins_with_what_they_induce_μB": {"Mn": 2.0}, "chief_couplings": [{"pair": "Mn–Mn", "distance_Å": 5.45, "neighbours": 6, "spins": "parallel", "J_meV": 22.1}, {"pair": "Mn–Mn", "distance_Å": 5.61, "neighbours": 6, "spins": "opposed", "J_meV": -0.7}, {"pair": "Mn–Mn", "distance_Å": 7.82, "neighbours": 6, "spins": "opposed", "J_meV": 0.6}]}, "structure": {"cell": {"a": 5.451, "c": 13.936}, "sites": [["Li", "3a", 0, 0, 0], ["Bi", "3a", 0, 0, 0.2236], ["Bi", "3a", 0, 0, 0.7352], ["Mn", "3a", 0, 0, 0.5188], ["O", "9b", 0.0357, 0.4193, 0.2728], ["O", "9b", 0.0944, 0.7551, 0.115]], "relaxed_in": "r²SCAN+U (U = 1.7 eV on Mn)", "starting_structure": "a calculated one from the Alexandria database"}, "ground_state": {"method": "r²SCAN+U", "program": "dft", "energy_above_hull_meV_per_atom": 63, "magnetic_order": "antiferromagnetic", "kind_of_order_is_decided_in_this_method": false}, "notes_on_the_results": {"notes": ["They are fitted to E = −Σ J e·e over pairs of unit vectors, so a positive J favours parallel spins. There are 3 couplings, out to 7.8 Å, which take in those of longer bonds. The fit misses the energies by 0.57 meV per spin, where those energies span 91 meV per spin.", "All of one atom's couplings add up to: Mn +134 meV. In such a sum each counts as positive where it favours this order. In the model, parallel spins lie 0.77 meV per spin above this order, with the structure held.", "In the model this order is stable against every small turn, so no spiral, canting or other order lies lower.", "In one direction its order has next to no stiffness, since its layers or chains are hardly coupled or since couplings cancel, and a lone layer or chain of such spins never quite orders. So the Monte Carlo's figure is only an estimate: the temperature at which the order spreads across the finite sample that was simulated, or across one of its layers. Whether and where the real crystal orders would depend on its anisotropy and on quantum fluctuations, which are left out.", "The magnons are from linear spin-wave theory without anisotropy, and a softer mode lies below the long waves, so no speed is given for them.", "The remaining notes are on the crystal's structure and ground state.", "The magnetic order is undecided, since the lowest states are too close to rank with confidence.", "The gap depends on the order: in r²SCAN+U and on the same k-points, another state, with a net moment of 2.0 μB per formula unit, has a gap that is 0.21 eV narrower."]}, "run_times": {"this_property": ["r²SCAN+U single point, 12 runs (spin-polarised): from 11 s (20 atoms, 81 k-points) to 76 s (40 atoms, 45 k-points) on 16 vCPUs (Intel Xeon), summing to 8.6 min.", "UppASD, classical Heisenberg Monte Carlo temperature scan with the model's ground state and spin waves (2 spins and 18 couplings per cell, supercells of some thousands of spins): 45 s on 16 vCPUs (AMD EPYC).", "Together these used 2.5 vCPU-hours."]}}